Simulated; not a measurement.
{"formula": "C6H6N4Ni", "space_group": "Pbcn", "property": "relaxed structure and formation energy", "method": {"name": "r²SCAN+rVV10", "program": "dft", "known_error": "On molecular and organic crystals with hydrogen in our tests, none with a Hubbard U, it put 14 formation energies 0.1 eV per atom below their measured enthalpies, and made volumes 5% too small, on average. Its competing phases and elements may have used any of our builds. Put on one zero, their energies agreed within 0.13 meV per atom in nine of ten, but about one magnetic run in fifty ended in another state."}, "notes": ["The hull is built from a list of measured and predicted phases of these elements, in the same method. Most of those were relaxed by a learned potential and then loosely by DFT, which in a few left the potential's cell as it was.", "In our tests the cohesive energies of 22 transition metals missed by 0.4 eV per atom on average, and a compound carries its elements' errors in proportion.", "The formation energy leaves out zero-point energy, which matters with so much hydrogen.", "An organic compound can lie far above the hull and still keep, since its bonds change only over high barriers.", "The groups are judged by their atoms' distances, and leave out bonds to metals.", "A label such as C1 counts that element's sites, in the structure's order.", "Our list of phases has no other structure of this formula, so none was compared.", "The gap in r²SCAN+rVV10 is typically 20 to 30% too narrow, by our tests."], "values": {"formation_energy_eV_per_atom": -0.028, "energy_above_hull_meV_per_atom": 160, "cohesive_energy_eV_per_atom": 4.99, "band_gap_eV": 2.15, "gap_is_direct": true, "least_direct_gap_eV": 2.15, "density_g_per_cm3": 1.96, "volume_Å3_per_atom": 9.62, "magnetic_order": "none", "covalent_groups_of_non_metals_per_formula_unit": {"C3H3N2": 2}, "dimensions_of_bonding": 2, "is_polar": false, "nearest_neighbours_Å": {"C–H": 1.08, "C–N": 1.33, "Ni–N": 1.87}, "neighbours": {"Ni": "4 N at 1.87 Å [NiN₄ square, angles 86 to 93°]", "C1 and C3": "1 H at 1.08 Å, 1 N at 1.37 to 1.38 Å and 1 C at 1.37 Å (N–C–C 108°)", "C2": "1 H at 1.08 Å and 2 N at 1.33 and 1.34 Å (N–C–N 112°)", "N1 and N2": "2 C at 1.33 to 1.38 Å (106° apart) and 1 Ni at 1.87 Å", "H1, H2 and H3": "1 C at 1.08 Å"}, "lowest_mixture_of_other_formulas": [{"formula": "C3H6N6", "space_group": "P2_1/c", "share_of_atoms": 0.441, "formation_energy_eV_per_atom": -0.23}, {"formula": "C", "share_of_atoms": 0.265}, {"formula": "NH3", "space_group": "P2_13", "share_of_atoms": 0.235, "formation_energy_eV_per_atom": -0.365, "structure_is_from": "the Materials Project"}, {"formula": "Ni", "share_of_atoms": 0.059}], "energy_above_that_mixture_meV_per_atom": 160}, "measured": ["Measured at an unlisted temperature: a = 7.388 Å, b = 8.755 Å and c = 10.489 Å (Masciocchi et al., Inorganic Chemistry, 2003; COD 4314284). The relaxed volume is 3.6% smaller. In the measured cell, the relaxed fractional coordinates put every atom but H within 0.05 Å of its measured place, and every H within 0.20 Å. A measured place of H is often rough, above all where it was found with X-rays, which hardly see H and put it too near the atom that it is bonded to.", "Measured: volume 9.98 Å³/atom (293 K, diffraction)."], "structure": {"cell": {"a": 7.31, "b": 8.716, "c": 10.264}, "sites": [["Ni", "4c", 0, 0.0659, 0.25], ["C", "8d", 0.1076, 0.3118, 0.4247], ["C", "8d", 0.2148, 0.2098, 0.7568], ["C", "8d", 0.2286, 0.4321, 0.4256], ["N", "8d", 0.1456, 0.223, 0.3179], ["N", "8d", 0.1595, 0.0819, 0.8185], ["H", "8d", -0.003, 0.2837, 0.4902], ["H", "8d", 0.1563, 0.2518, 0.6675], ["H", "8d", 0.2428, 0.4752, 0.9942]], "relaxed_in": "r²SCAN+rVV10", "before_relaxation": {"source": "a measured one from the Crystallography Open Database", "space_group": "Pbcn", "cell": {"a": 7.388, "b": 8.755, "c": 10.489}, "sites": [["Ni", "4c", 0, 0.0671, 0.25], ["C", "8d", 0.1125, 0.3125, 0.4215], ["C", "8d", 0.2163, 0.2081, 0.7571], ["C", "8d", 0.2314, 0.4305, 0.4221], ["N", "8d", 0.1469, 0.2247, 0.3159], ["N", "8d", 0.1592, 0.0814, 0.8167], ["H", "8d", 0.013, 0.288, 0.478], ["H", "8d", 0.167, 0.242, 0.682], ["H", "8d", 0.246, 0.491, 0.982]]}}, "notes_on_the_results": {"notes": ["DFT reaches this structure both by itself and after a learned potential has taken the relaxation's first steps. No distortion of lower symmetry was looked for, except any that an order of spins or orbitals brings, so the crystal may be unstable against one.", "The strongest bonds, judged by their lengths, form layers, and the shortest contact between those is H–H at 2.18 Å. Between atoms other than H it is C–C at 3.61 Å.", "The formation energy is relative to ferromagnetic fcc Ni, graphite, N₂ molecules and H₂ molecules.", "The relaxed crystal is itself among the listed phases, and the Materials Project or the COD lists a sample in its space group.", "No moments survive from a start with parallel spins.", "The band gap is direct, at Γ."]}, "run_times": {"relaxation_and_ground_state": ["The learned potential PET-OMat, first guess at the structure, which DFT may not use (68 atoms): 23 s on 4 vCPUs (AMD EPYC).", "r²SCAN+rVV10 single point, 2 runs (68 atoms, spin-polarised): 17 s (3×3×3 k-mesh) and 21 s (18 k-points) on 16 vCPUs (AMD EPYC).", "r²SCAN+rVV10 relaxation, 5 runs (68 atoms): from 12 s (16 k-points, 2 steps) to 43 s (18 k-points, 12 steps) on 16 vCPUs (AMD EPYC), summing to 2.0 min.", "r²SCAN+rVV10 single point with band energies, 2 runs (68 atoms, 16 k-points): 13 s (bands at 9 k-points) and 26 s (bands at 38 k-points) on 16 vCPUs (AMD EPYC).", "Together these used 54 vCPU-minutes."]}}